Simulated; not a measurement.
{"formula": "Ag2Ga2TeS3", "space_group": "C2", "property": "spontaneous polarisation and its reversal", "method": {"name": "r²SCAN, with a search for a non-polar structure from which the Berry phase could be followed, at 0 K", "program": "The DFT code, with our own scripts for that search", "known_error": "The error of these figures isn't known, since our tests against measurement counted no such run."}, "notes": ["Of six far references that were found, DFT was given only the two that a learned potential, PET-OMat, chose after relaxing each itself. No value here is the potential's.", "References were sought only in the crystal's primitive cell. An antipolar order that needs a larger cell wasn't tried, and could lie far lower, even below the crystal.", "The search can miss a real ferroelectric, as in our tests it did NaNO₂, which reverses by turning its groups.", "The values leave out spin–orbit coupling.", "The remaining notes are on the crystal's structure and ground state.", "r²SCAN puts Cu's and Ag's filled d levels too high, so such a compound's gap is typically 0.6 to 1.1 eV too narrow, and can close."], "caution": "Some of these results are doubtful; see the notes after them.", "values": {"spontaneous_polarisation_μC_per_cm2": null, "switching_barrier_upper_bound_meV_per_atom": null, "polar_well_depth_upper_bound_meV_per_atom": null, "ideal_switching_field_upper_bound_MV_per_cm": null}, "structure": {"cell": {"a": 12.124, "b": 5.797, "c": 6.044, "beta": 117.53}, "sites": [["Ag", "4c", 0.143, 0, 0.8735], ["Ga", "4c", 0.1292, 0.4557, 0.3928], ["Te", "2a", 0, 0.703, 0], ["S", "2b", 0, 0.2462, 0.5], ["S", "4c", 0.2492, 0.7123, 0.7033]], "relaxed_in": "r²SCAN", "starting_structure": "a calculated one, made by putting other elements into a structure from the Materials Project or the Crystallography Open Database and relaxing it with the learned potential PET-OMat"}, "ground_state": {"method": "r²SCAN", "program": "dft", "energy_above_hull_meV_per_atom": 25, "magnetic_order": "none"}, "notes_on_the_results": {"notes": ["This run failed a check, so its figures are only in these notes, as calculated, and aren't given as values. The non-polar structure that was found is so distant that, without a firm path to it, it says little of the polar well.", "No polarisation or barrier is given. The reference is a non-polar structure halfway to the reversed crystal, but it has no gap, or one under 0.15 eV, in r²SCAN (whose gaps are usually too narrow). Each atom is taken straight to a nearby place of its kind in the reversed copy, so routes on which a group turns far, and most on which layers slide, aren't tried.", "Relaxed with its symmetry held, the reference has space group C2/m, and came out 420 meV per atom above the crystal.", "With its own axes and origin, it has a = 12.42 Å, b = 5.499 Å, c = 6.201 Å and beta = 114.93°, with Ag at 4e (0.25, 0.25, 0), Ga at 4i (0.4302, 0, 0.7745), Te at 2a (0, 0, 0), S at 2d (0, 0.5, 0.5) and S at 4i (0.2364, 0, 0.6707).", "The reference lies so high that it says little of how firmly the crystal is polar, and no depth is given for the polar well.", "The search found only far references, which take a large shear, or a shift of over 1.2 Å for some atom or 0.56 Å as a root mean square. A real crystal may well not switch by so long a route."]}, "run_times": {"this_property": ["The learned potential PET-OMat, screening of polarisation-switching paths (8 atoms, 6 paths): 26 s on 4 vCPUs (AMD EPYC).", "r²SCAN relaxation, 2 runs (8 atoms): 36 s (60 k-points, 14 steps) and 41 s (72 k-points, 20 steps) on 4 vCPUs (AMD EPYC).", "r²SCAN relaxation, 3 runs (8 atoms): from 15 s (240 k-points, 6 steps) to 22 s (512 k-points, 7 steps) on 16 vCPUs (AMD EPYC), summing to 53 s.", "r²SCAN single point (8 atoms, 480 k-points): 11 s on 16 vCPUs (AMD EPYC).", "Together these used 24 vCPU-minutes."]}}